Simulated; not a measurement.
{"formula": "Cd3TeS2", "space_group": "Fdd2", "property": "doping limits", "method": {"name": "r²SCAN+rVV10 supercells of the charged native defects, at one k-point, corrected for their size, and set against HSE06's band edges", "program": "VASP 6.6.1, with our DFT code for the band edges and the permittivity, and pydefect 0.10.1 for the correction", "known_error": "Where two crystals' limits differed by 0.75 eV or more, the one with the lower value had reached the higher measured carrier density in 26 of 26 p-type pairs, mostly against three oxides, and 36 of 47 n-type ones, and in wide gaps the limits can be too hopeful by 0.7 eV or more."}, "notes": ["The limits are from vacancies of Cd, Te and S; interstitial Cd, Te and S; the antisites S on Cd, Te on Cd, Cd on S and Cd on Te. Net charges are in brackets, with any spin. With its electrons paired, each is taken at its usual charges, or, if it has none, at growing charges of both signs, up to one that is too great for it, and beyond 4 only as far as its ions' full charges lead. Unpaired electrons are tried where one of those states has a level for them. A listed state needn't be the defect's stable one anywhere in the gap, and at a high charge may include carriers that the host traps beside it. The supercell has 72 atoms, and its images lie 12.1 Å apart. There, at one mean-value k-point, away from Γ, VASP relaxed 78 defect structures with PBEsol, and then, with r²SCAN+rVV10, each defect's best at each charge that it held. A relaxation stops, often at its first step in the second functional, once it is predicted to gain under 4 meV more in the first or 8 meV in the second, and that gain is counted. One that runs out of steps may have up to 50 meV left. The size correction (after Kumagai and Oba) uses a static permittivity of 9.8 to 9.9 by axis.", "A limit is the Fermi level at which the first of these native defects costs nothing, and says nothing of whether a dopant dissolves or is shallow.", "The remaining notes are on the crystal's structure and ground state.", "Without spin–orbit coupling, a narrow gap in r²SCAN+rVV10 of a compound of Sb, Te, Hg or Tl can be too wide as well as too narrow."], "caution": "Some of these results are doubtful; see the notes after them.", "values": {"host_band_gap_eV": 1.67, "p_type_limit_above_valence_band_eV": -0.06, "n_type_limit_below_conduction_band_eV": -0.64, "growth_for_these_limits": "the best for each doping"}, "structure": {"cell": {"a": 8.579, "b": 25.74, "c": 12.114}, "sites": [["Cd", "16b", 0.0005, 0.2406, 0], ["Cd", "16b", 0.0184, 0.4186, 0.5164], ["Cd", "16b", 0.0182, 0.0783, 0.511], ["Te", "16b", 0.0017, 0.3295, 0.1331], ["S", "8a", 0, 0, 0.1355], ["S", "8a", 0, 0, 0.6361], ["S", "16b", 0.0006, 0.164, 0.1334]], "relaxed_in": "r²SCAN+rVV10", "starting_structure": "a calculated one from the Alexandria database"}, "ground_state": {"method": "r²SCAN+rVV10", "program": "our DFT code", "energy_above_hull_meV_per_atom": 23, "magnetic_order": "none"}, "notes_on_the_results": {"notes": ["Aligned by the mean electrostatic potential, HSE06's valence-band top lies 0.28 eV below r²SCAN+rVV10's, and its conduction-band bottom 0.23 eV above r²SCAN+rVV10's, whose gap is 1.17 eV with the supercell's settings. These values leave out spin–orbit coupling, which narrows the ground state's gap by 0.10 eV. The chemical potentials are bounded by the crystal's competing phases, calculated in our DFT code with r²SCAN+rVV10 at 0 K. Any lower form of its own formula is ignored. These energies put the crystal 23 meV per atom above its competing phases of other formulas, which is within the functional's error, so it is taken as level with them, which narrows the chemical potentials' range or fixes them.", "p-type limit: −0.06 eV, counted from the valence-band top into the gap, and so inside the band. Only with the Fermi level there would interstitial Cd (2+) cost nothing. By HSE06's edges that is too near the edge to tell whether p-type doping is hindered. This is with chemical potentials, counted from the elements at 0 K, of −1.03 eV for Cd, 0.00 eV for Te and −0.54 eV for S, in equilibrium with elemental Te, solid CdS from the Materials Project and solid CdTe from the Materials Project.", "In that growth, with the Fermi level at the valence-band top, the formation energies, in the order in which the donors would pin it, are 0.13 eV for interstitial Cd (2+), 0.53 eV for Te on Cd (2+), 0.70 eV for the S vacancy (2+), 0.71 eV for the Te vacancy (2+), 2.17 eV for Cd on S (4+), 2.02 eV for Cd on S (3+, spin 1/2), 1.78 eV for Cd on S (2+), 0.91 eV for Te on Cd (+, spin 1/2), 1.91 eV for Cd on Te (2+), 2.19 eV for S on Cd (2+), 2.01 eV for S on Cd (+, spin 1/2), 2.91 eV for Cd on S (+, spin 1/2) and 3.10 eV for Cd on Te (+, spin 1/2). Where a defect costs more at a greater charge, by these energies it never takes that charge with the Fermi level in the gap. Interstitial Cd (2+) has 2 S at 2.58 Å, 2 Te at 2.79 Å and 1 Cd at 3.13 Å.", "n-type limit: −0.64 eV, counted from the conduction-band bottom into the gap, and so inside the band. Only with the Fermi level there would the Cd vacancy (2−) cost nothing. This is with chemical potentials, counted from the elements at 0 K, of 0.00 eV for Cd, −1.03 eV for Te and −1.57 eV for S, in equilibrium with elemental Cd, solid CdS from the Materials Project and solid CdTe from the Materials Project.", "In that growth, with the Fermi level at the conduction-band bottom, the formation energies, in the order in which the acceptors would pin it, are 1.28 eV for the Cd vacancy (2−), 1.60 eV for the S vacancy (2−), 2.05 eV for the Te vacancy (2−), 1.34 eV for the S vacancy (−, spin 1/2), 3.01 eV for Cd on S (2−), 3.16 eV for Cd on Te (2−), 1.74 eV for the Te vacancy (−, spin 1/2), 3.83 eV for interstitial S (2−), 1.95 eV for the Cd vacancy (−, spin 1/2), 2.27 eV for Cd on S (−, spin 1/2), 2.42 eV for Cd on Te (−, spin 1/2), 5.66 eV for interstitial Te (2−), 3.61 eV for interstitial S (−, spin 1/2) and 5.03 eV for interstitial Te (−, spin 1/2). Where a defect costs more at a greater charge, by these energies it never takes that charge with the Fermi level in the gap. Around the Cd vacancy (2−), its 2 nearest S (at first 2.53 Å away) move about 0.15 Å inwards, and its 2 nearest Te (at first 2.79 Å away) move about 0.4 Å inwards.", "S on Cd (4+), S on Cd (3+), Te on Cd (4+), Te on Cd (3+), Cd on Te (4+) and Cd on Te (3+) are left out, since each doesn't hold that charge here, and takes electrons from the valence band or from distant atoms. Cd on S (4−), Cd on S (3−), Cd on Te (4−) and Cd on Te (3−) are left out, since each doesn't hold that charge here, and gives electrons to the conduction band or to distant atoms. Whether a defect holds a charge was tested only in PBEsol or r²SCAN, so a state that is left out might be held with the Fermi level between r²SCAN's band edge and HSE06's. Both limits lie beyond r²SCAN's own band edges, so such a state could pin the Fermi level sooner."]}, "run_times": {"this_property": ["Our DFT code, r²SCAN single point (24 atoms, 15 k-points): 34 s on 4 vCPUs (AMD EPYC).", "Our DFT code, r²SCAN single point (24 atoms, 75 k-points): 25 s on 16 vCPUs (AMD EPYC).", "Our DFT code, r²SCAN single point with band energies (24 atoms, 15 k-points, bands at 33 k-points): 31 s on 16 vCPUs (AMD EPYC).", "Our DFT code, r²SCAN single point with band energies (24 atoms, 15 k-points, bands at 4 k-points): 37 s on 4 vCPUs (AMD EPYC).", "Our DFT code, HSE06 single point (24 atoms, 32 k-points): 5.4 min on 32 vCPUs (AMD EPYC).", "Our DFT code, r²SCAN single point with band energies (24 atoms, 32 k-points, bands at 4 k-points): 42 s on 4 vCPUs (AMD EPYC).", "Our DFT code, r²SCAN DFPT Γ-point phonons, permittivity and Born charges with their ground state (24 atoms, 48 k-points, further k-points of its own for the field's response): 7.0 min on 16 vCPUs (AMD EPYC).", "pydefect, finite-size charge corrections, 105 runs: 2 to 3 s each on 4 vCPUs, summing to 3.6 min.", "Its runs, timed or not, include those on the perfect crystal, and any on an element, but not those behind its hull of competing phases."]}}